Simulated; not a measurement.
{"formula": "Ca2CmO4", "space_group": "Pbam", "property": "magnetic ground state among collinear orders", "method": {"name": "r²SCAN", "program": "dft", "known_error": "On compounds of Ce, Yb and the actinides in our tests, it told rightly whether a magnet has a net moment or is an antiferromagnet in 29 of 41, and gave moments to 30 of 43 that have no magnetic order."}, "notes": ["The moments are spins alone, and a site's is that within a sphere whose radius is about 0.4 of its atom's shortest bond.", "A label such as O2 counts that element's sites, in the structure's order.", "The values with spin–orbit coupling rest on a further run, with no atom moved and the spins started along c. All the others leave it out.", "Nearly all the compounds of Cm from which the hull is built are copies of like elements' compounds, so a missing competing phase is likelier than usual.", "A partly filled 5f shell has several states in r²SCAN, and a calculation can end in one that is up to 0.1 eV per atom above the lowest, with another gap and another ranking of the magnetic orders.", "The moments on curium are the spins alone, without the orbital moment, which opposes the spin and is usually as large or larger. The real moments on curium, and their order, may be quite different, or they may vanish.", "r²SCAN puts the filled 5f levels of curium too high and the empty ones too low, so the real gap may be much wider than r²SCAN's, as it was by 1.5 to 2 eV in our tests of three dioxides."], "caution": "Some of these results are doubtful; see the notes after them.", "values": {"magnetic_order": "antiferromagnetic", "kind_of_order_is_decided_in_this_method": true, "net_moment_μB_per_formula_unit": 0.0, "site_moments_μB": {"Cm": [5.54, -5.54], "O2": [0.14, -0.14]}, "with_spin_orbit": {"sizes_of_spin_moments_μB": {"Cm": 5.3}}, "without_it_on_the_same_k_points": {"sizes_of_spin_moments_μB": {"Cm": 5.54}}, "list_of_orders": [{"order": "the ground state's order (spins opposed in all of the Cm–Cm pairs at 3.53 Å, all at 5.64 Å and none at 5.87 Å)", "energy_meV_per_magnetic_atom": -18.3}, {"order": "spins opposed in all of the Cm–Cm pairs at 3.53 Å, half at 5.64 Å and all at 5.87 Å", "energy_meV_per_magnetic_atom": -17.0}, {"order": "spins opposed in all of the Cm–Cm pairs at 3.53 Å, half at 5.64 Å and none at 5.87 Å", "energy_meV_per_magnetic_atom": -17.0}, {"order": "spins opposed in all of the Cm–Cm pairs at 3.53 Å, none at 5.64 Å and none at 5.87 Å", "energy_meV_per_magnetic_atom": -15.6}, {"order": "parallel spins", "energy_meV_per_magnetic_atom": 0}]}, "structure": {"cell": {"a": 5.865, "b": 9.658, "c": 3.525}, "sites": [["Ca", "4g", 0.0671, 0.3241, 0], ["Cm", "2b", 0, 0, 0.5], ["O", "4g", 0.2452, 0.0446, 0], ["O", "4h", 0.1464, 0.7998, 0.5]], "relaxed_in": "r²SCAN", "starting_structure": "a guess, made by putting other elements into another crystal's structure, with its cell estimated from like compounds, by learned potentials and a fit to DFT's volumes"}, "ground_state": {"method": "r²SCAN", "program": "dft", "energy_above_hull_meV_per_atom": 20}, "notes_on_the_results": {"notes": ["By their coarse meshes of k-points, the list's energies can be several meV off.", "Spins are opposed in all of the Cm–Cm pairs at 3.52 Å.", "This is the lowest state found from eight collinear starts. The list's distances and energies, per Cm, are from rougher runs with fewer k-points, on the structure relaxed from parallel spins. With the two compared states relaxed and with the full k-points, this state lies 18.6 meV per Cm below parallel spins. The list leaves out further states, from +7.4 up."]}}